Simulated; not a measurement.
{"formula": "K2Si4O9", "space_group": "P-1", "property": "electric field gradients and quadrupole couplings", "method": {"name": "r²SCAN", "program": "dft", "known_error": "In our tests on 74 crystals, 83 quadrupole couplings of various elements lay typically 10% from the measured ones, and within 25% four times in five, though small ones can be far off."}, "notes": ["The gradients are for atoms at rest. Vzz is the tensor's principal value of largest size. A coupling is the size of eQVzz/h, for the isotope's tabulated quadrupole moment Q (Stone, IAEA, INDC(NDS)-0833, 2021). A site's number counts its element's sites in the structure's order.", "The remaining notes are on the crystal's structure and ground state.", "The gap in r²SCAN is typically 20 to 30% too narrow, by our tests."], "structure": {"cell": {"a": 4.936, "b": 8.368, "c": 12.13, "alpha": 70.93, "beta": 89.74, "gamma": 89.05}, "sites": [["K", "2i", 0.2364, 0.4348, 0.1385], ["K", "2i", 0.2576, 0.9127, 0.6524], ["Si", "2i", 0.2048, 0.9418, 0.1459], ["Si", "2i", 0.2098, 0.6991, 0.3993], ["Si", "2i", 0.2842, 0.3174, 0.4462], ["Si", "2i", 0.2945, 0.8302, 0.9373], ["O", "2i", 0.0996, 0.2713, 0.5662], ["O", "2i", 0.1076, 0.9942, 0.86], ["O", "2i", 0.2317, 0.2052, 0.368], ["O", "2i", 0.2425, 0.8074, 0.0761], ["O", "2i", 0.2424, 0.5206, 0.3757], ["O", "2i", 0.2485, 0.6649, 0.9073], ["O", "2i", 0.2858, 0.8495, 0.2812], ["O", "2i", 0.3924, 0.1046, 0.0923], ["O", "2i", 0.4022, 0.7096, 0.5039]], "relaxed_in": "r²SCAN", "starting_structure": "a calculated one from the Materials Project"}, "values": {"sites": {"K1": {"Vzz_1e21_V_per_m2": 2.07, "asymmetry": 0.13, "Vzz_axis": "at 70° to its shortest bond (to O)", "isotope": "39K", "quadrupole_coupling_size_MHz": 3.01, "highest_NQR_line_MHz": 1.51}, "K2": {"Vzz_1e21_V_per_m2": -2.54, "asymmetry": 0.68, "Vzz_axis": "at 28° to its shortest bond (to O)", "isotope": "39K", "quadrupole_coupling_size_MHz": 3.7, "highest_NQR_line_MHz": 1.99}, "Si1": {"Vzz_1e21_V_per_m2": -0.46, "asymmetry": 0.62}, "Si2": {"Vzz_1e21_V_per_m2": -0.35, "asymmetry": 0.45}, "Si3": {"Vzz_1e21_V_per_m2": -5.13, "asymmetry": 0.06}, "Si4": {"Vzz_1e21_V_per_m2": -5.14, "asymmetry": 0.1}, "O1": {"Vzz_1e21_V_per_m2": 8.23, "asymmetry": 0.31, "isotope": "17O", "quadrupole_coupling_size_MHz": 5.09, "highest_NQR_line_MHz": 1.5}, "O2": {"Vzz_1e21_V_per_m2": 8.38, "asymmetry": 0.28, "isotope": "17O", "quadrupole_coupling_size_MHz": 5.19, "highest_NQR_line_MHz": 1.53}, "O3": {"Vzz_1e21_V_per_m2": 3.54, "asymmetry": 0.22, "isotope": "17O", "quadrupole_coupling_size_MHz": 2.19, "highest_NQR_line_MHz": 0.652}, "O4": {"Vzz_1e21_V_per_m2": 8.09, "asymmetry": 0.38, "isotope": "17O", "quadrupole_coupling_size_MHz": 5.01, "highest_NQR_line_MHz": 1.46}, "O5": {"Vzz_1e21_V_per_m2": 8.45, "asymmetry": 0.25, "isotope": "17O", "quadrupole_coupling_size_MHz": 5.23, "highest_NQR_line_MHz": 1.55}, "O6": {"Vzz_1e21_V_per_m2": 3.67, "asymmetry": 0.3, "isotope": "17O", "quadrupole_coupling_size_MHz": 2.27, "highest_NQR_line_MHz": 0.67}, "O7": {"Vzz_1e21_V_per_m2": 8.89, "asymmetry": 0.29, "isotope": "17O", "quadrupole_coupling_size_MHz": 5.5, "highest_NQR_line_MHz": 1.62}, "O8": {"Vzz_1e21_V_per_m2": 8.59, "asymmetry": 0.14, "isotope": "17O", "quadrupole_coupling_size_MHz": 5.32, "highest_NQR_line_MHz": 1.59}, "O9": {"Vzz_1e21_V_per_m2": 8.47, "asymmetry": 0.16, "isotope": "17O", "quadrupole_coupling_size_MHz": 5.24, "highest_NQR_line_MHz": 1.56}}}, "ground_state": {"method": "r²SCAN", "program": "dft", "energy_above_hull_meV_per_atom": 0, "magnetic_order": "none"}, "run_times": {"this_property": ["r²SCAN single point with electric field gradients (30 atoms, 96 k-points): 16 s on 16 vCPUs (AMD EPYC)."]}}